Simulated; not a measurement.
{"formula": "TiPt", "space_group": "Pmma", "property": "relaxed structure and ground state", "method": {"name": "rVV10", "program": "VASP 6.6.1", "in_general": "The crystal is relaxed with density functional theory in VASP, a plane-wave PAW code, using rVV10, a nonlocal van der Waals functional, with spin. DFT starts from a learned potential's guess (PET-MAD or PET-OMat) where that lies near the starting structure, and from the starting structure too where the guess goes far. A few collinear magnetic orders are tried wherever a moment survives, and the relaxation keeps the starting symmetry unless such an order lowers it. All this is at 0 K, for perfectly ordered crystals, without zero-point energy, spin–orbit coupling or a Hubbard U. VASP gives the energies, forces and stresses, and our own optimiser moves the atoms and the cell, with the stress corrected for the finite cutoff."}, "structure": {"cell": {"a": 4.669, "b": 2.802, "c": 4.904}, "sites": [["Ti", "2e", 0.25, 0, 0.1979], ["Pt", "2f", 0.25, 0.5, 0.6906]], "relaxed_in": "rVV10", "starting_structure": "a calculated one from the Materials Project", "before_relaxation": {"space_group": "Pmma", "cell": {"a": 4.6, "b": 2.768, "c": 4.85}, "sites": [["Ti", "2e", 0.25, 0, 0.1988], ["Pt", "2f", 0.25, 0.5, 0.6878]]}}, "values": {"volume_Å3_per_atom": 16.04, "density_g_per_cm3": 12.58, "formation_energy_eV_per_atom": -0.889, "band_gap_eV": 0.0, "magnetic_order": "none"}, "notes_on_the_results": {"notes": ["Relaxed TiPt: space group Pmma, 4 atoms in the primitive cell, 16.04 Å³ per atom, 12.58 g/cm³", "Neighbours: Ti has 8 Pt (4 at 2.78, 2 at 2.79 and 2 at 2.86 Å) and 4 Ti (2 at 2.80 and 2 at 3.04 Å) [anticuboctahedron]. Pt has 8 Ti (4 at 2.78, 2 at 2.79 and 2 at 2.86 Å) and 4 Pt (2 at 2.80 and 2 at 2.99 Å) [anticuboctahedron].", "Formation energy: −0.889 eV per atom, from hcp Ti (space group P6_3/mmc) and fcc Pt (space group Fm-3m).", "Magnetism: no moments. No lower state came from starting with parallel or opposed spins. The first, coarse run had moments, which died in the relaxation.", "Band gap (rVV10): none, so it is a metal. The density of states at the Fermi level, averaged over about 0.1 eV, is 1.10 per eV per atom."]}, "run_times": {"this_calculation": ["VASP, rVV10 single point, 9 runs (light settings): from 33 s (4 atoms, 384 k-points) to 2.7 min (8 atoms, 192 k-points, spin-polarised) on 16 vCPUs, summing to 11 min.", "The learned potential PET-OMat, finite-difference Hessian to precondition DFT's relaxation, 3 runs (4 atoms): 8 to 11 s each on 4 vCPUs (AMD EPYC), summing to 28 s.", "VASP, rVV10 relaxation, 3 runs (4 atoms): from 3.6 min (1,664 k-points, 3 steps) to 5.7 min (320 k-points, spin-polarised, 4 steps) on 16 vCPUs, summing to 13 min.", "VASP, rVV10 single point with band energies (4 atoms, 686 k-points, bands at 310 k-points): 96 s on 16 vCPUs (AMD EPYC).", "Together these used 6.9 vCPU-hours."]}}